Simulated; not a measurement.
{"formula": "V5SiB2", "space_group": "I4/mcm", "property": "plasma frequency and Fermi velocity", "method": {"name": "r²SCAN", "program": "The DFT code and BoltzTraP2 26.3.1", "known_error": "In our tests on 28 metals, its plasma frequencies missed the measured ones by 13% in the median and were mostly too high, most of all in the magnets Fe and FeSn, at 1.7 and 2.6 times the measured."}, "notes": ["BoltzTraP2 interpolated the bands from 301 irreducible k-points. The sums over the Fermi surface are at 300 K, without spin–orbit coupling. The plasma frequency is Drude's, unscreened. All electrons are taken to have one mean free path λ, which isn't calculated. Correlations that make electrons heavier are left out."], "values": {"plasma_frequency_eV": 3.04, "rms_fermi_velocity_1e5_m_per_s": 3.08, "resistivity_times_mean_free_path_1e-16_ohm_m2": 17.1, "lowest_plasma_frequency_eV": 2.94, "highest_plasma_frequency_eV": 3.23, "resistivity_times_mean_free_path_along_best_axis_1e-16_ohm_m2": 15.8, "resistivity_times_mean_free_path_along_worst_axis_1e-16_ohm_m2": 17.8}, "structure": {"cell": {"a": 5.754, "c": 10.697}, "sites": [["V", "4c", 0, 0, 0], ["V", "16l", 0.1696, 0.6696, 0.1372], ["Si", "4a", 0, 0, 0.25], ["B", "8h", 0.3847, 0.8847, 0]], "relaxed_in": "r²SCAN", "starting_structure": "a measured one from the Crystallography Open Database"}, "ground_state": {"method": "r²SCAN", "program": "dft", "energy_above_hull_meV_per_atom": 0, "magnetic_order": "none"}, "notes_on_the_results": {"notes": ["The plasma frequency is 2.94 eV in the ab plane and 3.23 along c, with a root mean square of 3.04.", "The resistivity times λ is 17.8 × 10⁻¹⁶ Ω m² in the ab plane and 15.8 along c, with a harmonic mean of 17.1."]}, "run_times": {"this_property": ["r²SCAN single point with band energies (16 atoms, 245 k-points, bands at 50 k-points): 10 s on 4 vCPUs (AMD EPYC).", "r²SCAN single point with band energies, 4 runs (16 atoms, 245 k-points): from 10 s (bands at 114 k-points) to 19 s (bands at 320 k-points) on 16 vCPUs (AMD EPYC), summing to 62 s.", "BoltzTraP2, band interpolation and Boltzmann transport, 3 runs (16 atoms, 8 bands): from 3 s (50 irreducible k-points) to 4 s (301 irreducible k-points) on 4 vCPUs (AMD EPYC), summing to 10 s.", "Together these used 18 vCPU-minutes."]}}